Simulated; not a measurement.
{"formula": "K2Cd(CN)4", "space_group": "Fd-3m", "property": "the elastic constants, and the bulk, shear and Young's moduli", "method": {"name": "small strains, starting from the crystal as relaxed in BLYP", "program": "our DFT code", "run_in": "BLYP", "as_run": ["Our DFT code strained the relaxed crystal, in BLYP."], "in_general": "The cell is strained slightly along each independent direction, its atoms are relaxed, and the elastic constants are read from the stresses, in the ground state's own method and magnetic order. The moduli are Hill's means for a dense polycrystal at 0 K. They say how a perfect crystal gives at first, and nothing of when it yields or breaks. Our DFT code, VASP or ABINIT gives the forces and stresses, and our own scripts fit the constants to them. Outside our DFT code they also relax the atoms, and they correct VASP's stress for its cutoff."}, "notes": ["Our DFT code strained the relaxed crystal, in BLYP."], "structure": {"origin_choice": 2, "cell": {"a": 13.211}, "sites": [["K", "16c", 0, 0, 0], ["Cd", "8b", 0.375, 0.375, 0.375], ["C", "32e", 0.2767, 0.2767, 0.2767], ["N", "32e", 0.2257, 0.2257, 0.2257]], "relaxed_in": "BLYP", "starting_structure": "a calculated one from the Materials Project"}, "values": {"bulk_modulus_in_GPa": 13, "shear_modulus_in_GPa": 4, "Young's_modulus_in_GPa": 10}, "notes_on_the_results": {"notes": ["Elastic constants in GPa (atoms relaxed under strains of about 1%): C₁₁ = 19.2, C₁₂ = 10.5, C₄₄ = 3.3.", "A polycrystal, by Hill's mean: bulk modulus 13.4 GPa, shear modulus 3.7 GPa, Young's modulus 10.2 GPa, Poisson's ratio 0.37."]}, "run_times": {"this_calculation": ["Our DFT code, BLYP relaxation in a fixed cell for the elastic constants, 2 runs (22 atoms, 3×3×3 k-mesh, 4 steps): 9 s each on 16 vCPUs (AMD EPYC).", "Our DFT code, BLYP relaxation in a fixed cell for the elastic constants (22 atoms, 3×3×3 k-mesh, 1 step): 18 s on 4 vCPUs (Intel Xeon).", "Together these used 6.0 vCPU-minutes."]}}